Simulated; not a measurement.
{"formula": "Ca2NiRhO6", "space_group": "C2/m", "property": "Bader charges", "method": {"name": "r²SCAN+U (U = 2.4 eV on Ni), with Bader's analysis of the density", "program": "our DFT code", "known_error": "In our tests on over 100 crystals, our DFT code's and VASP's mean charges of an element differed by 0.01 e in the median, and by about 0.3 e at most, in perchlorates, where our DFT code's match a calculation with all the electrons."}, "notes": ["Sites are numbered by element in the order of the structure's list, and are given only where an element's atoms differ by 0.05 e or more.", "A range is over the atoms of one site, which the magnetic order or its distortion makes unlike.", "A Bader charge is not an oxidation state: in a salt it's usually smaller, and in an alloy it also counts how the atoms share the space.", "Our own script averages the atoms' charges, and gives any maximum of the density on a bond between two like atoms of a non-metal or metalloid to those atoms.", "The remaining notes are on the crystal's structure and ground state.", "r²SCAN+U can choose the wrong magnetic order, or give one to a crystal that really has none."], "caution": "The crystal's structure or ground state is in some doubt; see the notes after the results.", "structure": {"cell": {"a": 9.334, "b": 5.391, "c": 5.475, "beta": 125.25}, "sites": [["Ca", "4i", 0.25, 0, 0.7354], ["Ni", "2a", 0, 0, 0], ["Rh", "2d", 0, 0.5, 0.5], ["O", "4i", 0.2575, 0, 0.1607], ["O", "8j", 0.0537, 0.2527, 0.3109]], "relaxed_in": "r²SCAN+U (U = 2.4 eV on Ni)", "starting_structure": "a calculated one from the Alexandria database"}, "values": {"mean_charges_e": {"Ca": 1.62, "Ni": 1.41, "Rh": 1.95, "O": -1.1}, "charges_of_unlike_sites_e": {"O1": {"from": -1.11, "to": -1.06}, "O2": -1.1}, "mean_basin_volumes_Å3": {"Ca": 11.5, "Ni": 8.1, "Rh": 9.5, "O": 12.0}}, "ground_state": {"method": "r²SCAN+U", "program": "our DFT code", "energy_above_hull_meV_per_atom": 47, "magnetic_order": "antiferromagnetic"}, "notes_on_the_results": {"notes": ["The remaining notes are on the crystal's structure and ground state.", "Another structure of this formula, one from Alexandria in space group P2_1/c, lies 24 meV per atom below the crystal.", "In its magnetic order, a distortion shifts atoms by up to 0.03 Å, which is averaged out in the structure that is given.", "The crystal has moments on Rh, which has no U, and in our tests on such compounds the gap in r²SCAN+U was typically a third of HSE06's.", "The ground state leaves out spin–orbit coupling, which is strong on Rh, and can change or remove the moments, and with them the order and any gap."]}, "run_times": {"this_property": ["Our DFT code, r²SCAN+U single point with Bader charges (20 atoms, 196 k-points, spin-polarised): 51 s on 16 vCPUs (AMD EPYC)."]}}